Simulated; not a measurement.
{"formula": "Li2ZrF6", "space_group": "P-31m", "property": "the optical frequencies, with the atoms that move in each", "method": {"name": "lattice dynamics at Γ, starting from the crystal as relaxed in LDA", "program": "our DFT code", "run_in": "LDA", "as_run": ["Our DFT code calculated the vibrations at Γ by perturbation theory in LDA, for the relaxed crystal."], "in_general": "The harmonic frequencies at the zone centre of the primitive cell are calculated in the ground state's own method and magnetic order, for a metal or an insulator. They leave out the longitudinal shift, anharmonicity and the rest of the zone, so they can't show that a crystal is stable. Against 15 or more crystals' measurements, r²SCAN's and HSE06's highest frequency was typically 2 or 3% off, more if soft. Our DFT code gives the force constants, or VASP the forces on displaced atoms, from which our own scripts take them. The scripts impose the crystal's symmetry and the acoustic sum rule, and find the modes."}, "notes": ["Our DFT code calculated the vibrations at Γ by perturbation theory in LDA, for the relaxed crystal."], "structure": {"cell": {"a": 4.851, "c": 4.56}, "sites": [["Li", "2c", "1/3", "2/3", 0], ["Zr", "1b", 0, 0, 0.5], ["F", "6k", 0.3339, 0, 0.2413]], "relaxed_in": "LDA", "starting_structure": "a measured one from the Crystallography Open Database"}, "values": {"lowest_optical_vibration_at_Γ_in_cm⁻¹": 157, "highest_vibration_at_Γ_without_the_longitudinal_shift_in_cm⁻¹": 591}, "notes_on_the_results": {"notes": ["Optical vibrations at Γ in cm⁻¹, each with the element that has the largest share of its kinetic energy: 157 (70% F), 166 (×2, 99% F), 168 (×2, 76% F), 208 (85% F), 237 (×2, 89% F), 252 (×2, 100% F), 276 (100% F), 292 (100% F), 318 (85% Li), 348 (×2, 90% Li), 370 (77% Li), 417 (×2, 93% Li), 467 (×2, 73% F), 494 (×2, 93% F), 507 (55% F), 591 (100% F). In a polar crystal these are the transverse frequencies.", "Each element's frequency in cm⁻¹, if one of its atoms moved in every primitive cell, all in step, with the other atoms held, as a root mean square over sites and directions: Li 370, Zr 270 and F 325. The root mean square of all the frequencies at Γ, with the three acoustic ones as zero, is 330 cm⁻¹."]}, "run_times": {"this_calculation": ["Our DFT code, LDA DFPT Γ-point phonons with their ground state (9 atoms, 5×5×5 k-mesh): 9 s on 4 vCPUs (AMD EPYC)."]}}